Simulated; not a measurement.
{"title": "Diffusion of Ca through Nb₄N₃, by Nb vacancies", "series": ["Ca in conducting nitrides, on a metal's site", "Guests in Nb₄N₃, on the Nb site"], "method": "Plane-wave PAW DFT in our DFT code, in a neutral periodic cell of the ideal crystal, of fixed size, at 0 K, with no zero-point energy or spin–orbit coupling. The learned potential PET-OMat-S 1.0 proposed starting structures, and gives none of the values. r²SCAN relaxed them with quicker settings: a 2×2×2 k-mesh, a smearing of 0.2 eV, coarser grids, larger cores for a host's late metals, and plane waves that fade out around 390 eV. r²SCAN's energies are single points at those structures, on a 6×6×6 mesh (interpolated from a coarser one) with that cutoff at 510 eV and a search for lower electronic and magnetic states, and are extrapolated from a smearing of 0.1 eV to none. PBEsol, RPBE and optB86b-vdW gave single points on the coarse mesh, with spin only where r²SCAN has moments and with those structures stretched to each one's own lattice, and take r²SCAN's correction for the mesh.", "search": "The potential found 21 forms and tried 73 paths between them. r²SCAN then made 19 relaxations, screened the saddles that could matter by single points, and made 15 climbing-image elastic bands, from bent starts. No saddle's vibrations were calculated. The search allows one vacancy, within 5.5 Å of the guest, and at most one host atom on a wrong site, so it leaves out clusters of vacancies. This is diffusion through the perfect lattice, while in a real film grain boundaries are often much faster.", "definitions": "The migration barrier is the highest saddle of the lowest path found on which the guest can travel without end, over the defect's lowest form. The pair has to travel as a whole, so the vacancy must also get round the guest, or leave it and come back. A binding energy is positive where the two attract. The activation energies are the highest saddle over the lone guest on its site, with and without the cost of making the vacancy, and hold at low temperature while few guests are paired. But where a vacancy costs less than the binding energy, most guests on these sites are paired in equilibrium, so the one with equilibrium vacancies counts from the pair, and equals the migration barrier. Clusters aren't allowed for. A guest that prefers another sort of site has to pay that difference too. A removed host atom goes to a reservoir at either of two limits. Each is where the host meets that pure element (body-centred cubic Nb; N₂ gas) or, if that comes first, where the other element's vacancies cost nothing. Each method has its own limits, which are named as in r²SCAN. These are outer bounds, which ignore antisites, the host's other compounds and any that the guest would form. A relaxation volume is by how much the defect would swell the crystal at a fixed shape (which the bulk modulus also assumes), and directions are on the conventional cell's three axes.", "known_errors": "Against measurements, the main method's activation energies with equilibrium vacancies, taken at a pure element's chemical potential or midway between the two and not at these records' narrower limits, were 51% off on average (2.25 eV, and at worst 101% too high, for Mo in MoSi₂) for 10 cases in TiC, ZrC, NbC, NiAl, MoSi₂, TiSi₂, CoSi₂ and TiN, and 9 were too high. That misses our mark for the values. The other functionals erred alike. The cell's size and the search's limits explain a part. The rest, which wasn't tested, is probably that real samples are off stoichiometry, and diffuse by clusters of defects or along boundaries. So diffusion in a real film may be many decades faster. The barrier wasn't checked apart from the other terms. In tests, a final mesh 1.6 times as dense moved 9 barriers by 0.01 eV on average (0.4% of their size, and 0.03 eV at most), and 21 vacancies' formation energies by 0.03 eV on average (1.4% of their size, and 0.13 eV at most). Cells of twice the size moved 14 barriers by 0.09 eV on average (3.0% of their size, and 0.39 eV at most), and 12 vacancies' formation energies by 0.07 eV on average (2.3% of their size, and 0.29 eV at most). VASP in our DFT code's place moved 7 barriers by 0.01 eV on average (0.3% of their size, and 0.02 eV at most), and 4 vacancies' formation energies by 0.01 eV on average (0.3% of their size, and 0.02 eV at most). The search can miss a lower path or form. Of 53 routes that a test searched again, twice as hard and with other potentials, 4 ended with a saddle or a resting form over 0.1 eV lower, and 2 with one that much higher, by up to 23% of the barrier. Binding energies are less sure in proportion. The denser mesh moved 7 of them by 0.03 eV on average (9% of their size, and 0.06 eV at most), and the larger cells moved 10 by 0.04 eV (10%, and 0.14 eV at most).", "host": {"name": "Nb₄N₃", "structure": "Nb₄N₃ type, which is rock salt with ordered vacancies on a quarter of the nitrogen sites", "space_group": "I4/mmm (139)", "r²SCAN lattice constants, Å": [4.396, 4.396, 8.615], "r²SCAN bulk modulus, GPa": 299, "supercell": "112 sites, at least 12.31 Å from their images", "formation energy, eV per atom": {"r²SCAN": -1.13, "PBEsol": -1.17, "RPBE": -0.84, "optB86b-vdW": -1.16}, "r²SCAN mean Bader charges, e": {"Nb": 1.36, "N": -1.82}, "r²SCAN chemical potentials, in eV from the pure elements'": {"Nb-rich (where N vacancies cost nothing)": {"Nb": -0.1, "N": -2.51}, "N-rich (where Nb vacancies cost nothing)": {"Nb": -1.73, "N": -0.34}}}, "values": {"migration barrier, eV": {"r²SCAN": 3.55, "PBEsol": 3.45, "RPBE": 3.29, "optB86b-vdW": 3.38}, "vacancy's formation energy, eV": {"against pure Nb": {"r²SCAN": 1.73, "PBEsol": 2.21, "RPBE": 1.45, "optB86b-vdW": 2.07}, "Nb-rich (where N vacancies cost nothing)": {"r²SCAN": 1.63, "PBEsol": 2.2, "RPBE": 1.37, "optB86b-vdW": 2.05}, "N-rich (where Nb vacancies cost nothing)": {"r²SCAN": 0.0, "PBEsol": 0.16, "RPBE": 0.0, "optB86b-vdW": 0.04}}, "activation energy with equilibrium vacancies, eV": {"Nb-rich (where N vacancies cost nothing)": {"r²SCAN": 5.1, "PBEsol": 5.61, "RPBE": 4.61, "optB86b-vdW": 5.39}, "N-rich (where Nb vacancies cost nothing)": {"r²SCAN": 3.55, "PBEsol": 3.58, "RPBE": 3.29, "optB86b-vdW": 3.38}}, "binding energy of the lowest pair, eV": {"r²SCAN": 0.07, "PBEsol": 0.03, "RPBE": 0.05, "optB86b-vdW": 0.04}, "activation energy at a fixed concentration of vacancies, eV": {"r²SCAN": 3.47, "PBEsol": 3.42, "RPBE": 3.24, "optB86b-vdW": 3.34}, "the path's highest hop that moves the guest": {"in which": "the guest moves 2.91 Å", "its top over the lowest pair, eV": {"r²SCAN": 3.35, "PBEsol": 3.35, "RPBE": 3.02, "optB86b-vdW": 3.33}}, "directions": "That barrier is for travel within the (0 0 1) plane or any equivalent. A vacancy that goes further than 5.5 Å from the guest wasn't tried, and might open more directions at that barrier.", "migration barrier in all three dimensions (an upper bound), eV": {"r²SCAN": 4.71, "PBEsol": 4.78, "RPBE": 4.34, "optB86b-vdW": 4.65}, "agreement": "r²SCAN, PBEsol, RPBE and optB86b-vdW put the migration barrier from 3.29 to 3.55 eV, a spread of 7% of r²SCAN's value."}, "rates": {"about": "Each is log₁₀ of a rate in s⁻¹, as ν exp(−E/kT) with that functional's energy. ν is 4.5 THz, the frequency in a sine-shaped well of the limiting hop's r²SCAN height, length and mass. That leaves out the entropy and the number of equivalent hops, which can add two or more decades, and an error of 0.1 eV is 0.75 decades at 400 °C.", "one pair's passages over the highest saddle": {"100 °C": {"r²SCAN": -35.2, "PBEsol": -33.9, "RPBE": -31.8, "optB86b-vdW": -32.9}, "400 °C": {"r²SCAN": -13.9, "PBEsol": -13.2, "RPBE": -12.0, "optB86b-vdW": -12.6}, "800 °C": {"r²SCAN": -4.0, "PBEsol": -3.6, "RPBE": -2.8, "optB86b-vdW": -3.2}}}, "the lowest form, in r²SCAN": {"form": "The guest is on a site of Nb, 0.03 Å from its centre. Empty site: Nb (4.1 Å from the guest).", "guest's nearest atoms' distances, Å": {"N": [2.28, 2.28, 2.28, 2.28, 2.3]}, "guest's Bader charge, e": 1.29, "guest's Bader volume, Å³": 10.1, "guest's moment, μB": 0.0, "relaxation volume, Å³": 1.7, "atoms around the guest (x y z from it, Å)": "N 0.00 -2.27 0.09; N 0.00 2.27 0.09; N 2.27 0.00 0.09; N -2.27 0.00 0.09; N 0.00 0.00 2.30; Nb -2.20 -2.20 0.19; Nb 2.20 2.20 0.19; Nb 2.20 -2.20 0.19; Nb -2.20 2.20 0.19; Nb 0.00 2.32 -2.11; Nb 2.32 0.00 -2.11; Nb 0.00 -2.32 -2.11; Nb -2.32 0.00 -2.11; Nb 0.00 2.21 2.26; Nb 2.21 0.00 2.26; Nb 0.00 -2.21 2.26; Nb -2.21 0.00 2.26"}, "the highest saddle, in r²SCAN": {"on a hop in which": "an atom of Nb moves 2.99 Å", "that atom's nearest atoms' distances, Å": {"N": [2.04, 2.29, 2.52], "Nb": [2.6]}, "guest's nearest atoms' distances, Å": {"N": [2.25, 2.28, 2.28, 2.29, 2.3]}, "guest's Bader charge, e": 1.3, "guest's Bader volume, Å³": 10.1, "guest's moment, μB": 0.0, "relaxation volume, Å³": 3.2, "atoms around the guest (x y z from it, Å)": "N -2.24 -0.03 0.03; N 0.05 2.28 -0.04; N 0.01 -2.28 0.03; N 2.29 -0.02 0.00; N 0.04 0.01 2.30; Nb -2.21 2.08 0.07; Nb -2.20 -2.10 -0.04; Nb 0.20 2.26 2.06; Nb 0.08 -2.17 2.18; Nb 2.24 -0.01 2.18; Nb 2.22 -2.21 0.09; Nb -2.22 -0.01 -2.22; Nb 0.04 2.26 -2.18; Nb 0.02 -2.30 -2.15; Nb 2.30 2.18 0.03; Nb 2.32 -0.01 -2.18"}, "path": {"about": "Energies here are r²SCAN's with the quicker settings, over form A, which is the lowest with the final ones. These hops can be repeated without end, and each round advances the guest by 2.2 Å along [1 0 0] on average.", "forms": {"A": {"energy, eV": 0.0, "form": "The guest is on a site of Nb, 0.03 Å from its centre. Empty site: Nb (4.1 Å from the guest)."}, "B": {"energy, eV": 0.06, "form": "The guest is on a site of Nb, 0.02 Å from its centre. Empty site: Nb (5.3 Å from the guest)."}, "C": {"energy, eV": 1.02, "form": "The guest is on a site of Nb, 0.05 Å from its centre. Empty site: Nb (3.1 Å from the guest)."}, "D": {"energy, eV": 0.59, "form": "The guest is on a site of Nb, 0.03 Å from its centre. Empty site: Nb (5.4 Å from the guest)."}, "E": {"energy, eV": 0.27, "form": "The guest is on a site of Nb, 0.11 Å from its centre. Empty site: Nb (3.0 Å from the guest)."}}, "hops": [{"from": "B", "to": "C", "in which": "an atom of Nb moves 2.99 Å", "top, eV": 3.53}, {"from": "C", "to": "B", "in which": "an atom of Nb moves 2.99 Å", "top, eV": 3.53}, {"from": "B", "to": "D", "in which": "an atom of Nb moves 3.01 Å", "top, eV": 3.24}, {"from": "D", "to": "E", "in which": "an atom of Nb moves 3.01 Å", "top, eV": 3.42}, {"from": "E", "to": "E", "in which": "the guest moves 2.91 Å", "top, eV": 3.31}, {"from": "E", "to": "D", "in which": "an atom of Nb moves 3.01 Å", "top, eV": 3.42}, {"from": "D", "to": "B", "in which": "an atom of Nb moves 3.01 Å", "top, eV": 3.24}]}, "run_times": ["r²SCAN relaxation of the perfect supercell, in our DFT code (112 atoms): 61 s on 16 vCPUs (AMD EPYC).", "r²SCAN single points at the full cutoff, on the fine mesh with a search for lower electronic states, and on the coarse mesh, in our DFT code, 2 runs (111 to 112 atoms): 877 to 1,091 s each on 16 vCPUs (AMD EPYC).", "single points in PBEsol, RPBE, optB86b-vdW, in our DFT code, 2 runs (111 to 112 atoms): 123 to 143 s each on 8 vCPUs (AMD EPYC).", "relaxations of a reference crystal or molecule in each functional, in our DFT code, 8 runs (1 to 7 atoms): 7 to 106 s each on 8 vCPUs (AMD EPYC).", "a search for forms and paths with the learned potential PET-OMat-S 1.0, which only proposes structures (111 atoms): 457 s on 8 vCPUs (AMD EPYC).", "a stretch of the search for the lowest path, which is many r²SCAN relaxations and elastic bands, in our DFT code (111 atoms): 293 s on one H100.", "r²SCAN single points at the full cutoff, on the fine mesh with a search for lower electronic states, and on the coarse mesh, in our DFT code, 8 runs (111 to 112 atoms): 42 to 66 s each on one H100.", "single points in PBEsol, RPBE, optB86b-vdW, in our DFT code, 2 runs (111 to 112 atoms): 11 to 52 s each on one H100.", "a search for single sites' forms with the learned potential PET-OMat-S 1.0, which only proposes structures, 2 runs (111 to 112 atoms): 65 to 933 s each on 4 vCPUs (AMD EPYC).", "r²SCAN relaxations of one site, in our DFT code, 2 runs (111 to 112 atoms): 164 to 590 s each on 8 vCPUs (AMD EPYC, AMD EPYC 9755)."]}